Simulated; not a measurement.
{"formula": "Y3RuSi2", "space_group": "Pnma", "property": "Mössbauer parameters", "of": {"nucleus": "99Ru"}, "method": {"name": "r²SCAN", "program": "dft", "known_error": "In our tests its isomer shifts missed 11 measured ones by 0.06 mm/s on average, of a range of 1.9."}, "notes": ["The parameters are for atoms at rest. Velocities are for the γ ray of 89.4 keV. The coupling is eQVzz, for the excited level's tabulated quadrupole moment Q of +231 mb (Stone, IAEA, INDC(NDS)-0833, 2021).", "The isomer shift is against Ru metal, from the density at the nucleus by a straight line that is fitted to the measured shifts of 11 sites. Four of those are complex ions, which we calculated in salts of our own choice. We haven't compared this nucleus's calculated couplings with measured ones."], "values": {"sites": {"Ru": {"isomer_shift_mm_per_s": -0.03, "quadrupole_coupling_mm_per_s": 1.04, "Vzz_1e21_V_per_m2": 13.4, "asymmetry": 0.08, "Vzz_axis": "at 88° to its shortest bond (to Si)"}}}, "structure": {"cell": {"a": 11.504, "b": 4.175, "c": 11.267}, "sites": [["Y", "4c", 0.0603, 0.25, 0.1206], ["Y", "4c", 0.2144, 0.25, 0.7989], ["Y", "4c", 0.3792, 0.25, 0.0554], ["Ru", "4c", 0.1275, 0.25, 0.3575], ["Si", "4c", 0.3028, 0.25, 0.4896], ["Si", "4c", 0.4782, 0.25, 0.814]], "relaxed_in": "r²SCAN", "starting_structure": "a calculated one from the Alexandria database"}, "ground_state": {"method": "r²SCAN", "program": "dft", "energy_above_hull_meV_per_atom": 52, "magnetic_order": "none"}, "notes_on_the_results": {"notes": ["By Löwdin's projections, Ru's d orbitals hold 7.55 electrons, and dxy + dx²−y² − (dxz + dyz)/2 − dz² is −0.15, with z along the axis of Vzz. These counts move charge from anions to cations, so they compare only between sites with like neighbours, and to about 0.03 electron. A positive imbalance makes Vzz more positive, but uneven p orbitals, which aren't counted, often outweigh it."]}, "run_times": {"this_property": ["r²SCAN single point with electric field gradients, 2 runs (24 atoms): 13 s (162 k-points) and 19 s (352 k-points) on 16 vCPUs (AMD EPYC).", "r²SCAN single point (24 atoms, 162 k-points): 42 s on 16 vCPUs (Intel Xeon).", "Together these used 20 vCPU-minutes."]}}